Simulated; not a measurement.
{"formula": "Pd5CdP", "space_group": "P4/mmm", "property": "plasma frequency and Fermi velocity", "method": {"name": "r²SCAN", "program": "The DFT code and BoltzTraP2 26.3.1", "known_error": "In our tests on 28 metals, its plasma frequencies missed the measured ones by 13% in the median and were mostly too high, most of all in the magnets Fe and FeSn, at 1.7 and 2.6 times the measured."}, "notes": ["BoltzTraP2 interpolated the bands from 450 irreducible k-points. The sums over the Fermi surface are at 300 K, without spin–orbit coupling. The plasma frequency is Drude's, unscreened. All electrons are taken to have one mean free path λ, which isn't calculated. Correlations that make electrons heavier are left out."], "values": {"plasma_frequency_eV": 4.54, "rms_fermi_velocity_1e5_m_per_s": 6.44, "resistivity_times_mean_free_path_1e-16_ohm_m2": 16.0, "lowest_plasma_frequency_eV": 4.42, "highest_plasma_frequency_eV": 4.78, "resistivity_times_mean_free_path_along_best_axis_1e-16_ohm_m2": 13.2, "resistivity_times_mean_free_path_along_worst_axis_1e-16_ohm_m2": 17.9}, "structure": {"cell": {"a": 3.936, "c": 6.996}, "sites": [["Pd", "1a", 0, 0, 0], ["Pd", "4i", 0, 0.5, 0.3006], ["Cd", "1c", 0.5, 0.5, 0], ["P", "1b", 0, 0, 0.5]], "relaxed_in": "r²SCAN", "starting_structure": "a calculated one from the Materials Project"}, "ground_state": {"method": "r²SCAN", "program": "dft", "energy_above_hull_meV_per_atom": 0, "magnetic_order": "none"}, "notes_on_the_results": {"notes": ["The plasma frequency is 4.42 eV in the ab plane and 4.78 along c, with a root mean square of 4.54.", "The resistivity times λ is 17.9 × 10⁻¹⁶ Ω m² in the ab plane and 13.2 along c, with a harmonic mean of 16.0."]}, "run_times": {"this_property": ["r²SCAN single point with band energies, 2 runs (7 atoms, 392 k-points): 13 s (bands at 75 k-points) and 16 s (bands at 192 k-points) on 4 vCPUs (AMD EPYC).", "r²SCAN single point with band energies, 3 runs (7 atoms, 392 k-points): from 7 s (bands at 450 k-points) to 9 s (bands at 320 k-points) on 16 vCPUs (AMD EPYC), summing to 25 s.", "BoltzTraP2, band interpolation and Boltzmann transport, 3 runs (7 atoms, 5 bands): from 10 s (75 irreducible k-points) to 12 s (192 irreducible k-points) on 4 vCPUs (AMD EPYC), summing to 33 s.", "Together these used 11 vCPU-minutes."]}}